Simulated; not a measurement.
{"formula": "Fe2CoGa", "space_group": "F-43m", "property": "relaxed structure and ground state", "method": {"name": "PBEsol", "program": "VASP 6.6.1", "in_general": "The crystal is relaxed with density functional theory in VASP, a plane-wave PAW code, using PBEsol, a GGA functional, with spin. DFT starts from a learned potential's guess (PET-MAD or PET-OMat) where that lies near the starting structure, and from the starting structure too where the guess goes far. A few collinear magnetic orders are tried wherever a moment survives, and the relaxation keeps the starting symmetry unless such an order lowers it. All this is at 0 K, for perfectly ordered crystals, without zero-point energy, spin–orbit coupling, a Hubbard U or long-range dispersion forces. VASP gives the energies, forces and stresses, and our own optimiser moves the atoms and the cell, with the stress corrected for the finite cutoff."}, "values": {"volume_Å3_per_atom": 11.21, "density_g_per_cm3": 8.9, "formation_energy_eV_per_atom": -0.151, "band_gap_eV": 0.0, "magnetic_order": "ferromagnetic", "net_spin_moment_μB_per_formula_unit": 4.98, "largest_atomic_spin_moment_μB": 2.53}, "structure": {"cell": {"a": 5.639}, "sites": [["Fe", "4a", 0, 0, 0], ["Fe", "4c", 0.25, 0.25, 0.25], ["Co", "4b", 0.5, 0.5, 0.5], ["Ga", "4d", 0.75, 0.75, 0.75]], "relaxed_in": "PBEsol", "starting_structure": "a calculated one from the Materials Project", "before_relaxation": {"space_group": "F-43m", "cell": {"a": 5.711}, "sites": [["Fe", "4a", 0, 0, 0], ["Fe", "4c", 0.25, 0.25, 0.25], ["Co", "4b", 0.5, 0.5, 0.5], ["Ga", "4d", 0.75, 0.75, 0.75]]}}, "notes_on_the_results": {"notes": ["Relaxed Fe₂CoGa: space group F-43m, 4 atoms in the primitive cell, 11.21 Å³ per atom, 8.90 g/cm³", "Neighbours: Fe1 has 4 Ga at 2.44 Å, 4 Fe at 2.44 Å and 6 Co at 2.82 Å. Fe2 has 4 Co at 2.44 Å, 4 Fe at 2.44 Å and 6 Ga at 2.82 Å. Co has 10 Fe (4 at 2.44 and 6 at 2.82 Å) and 4 Ga at 2.44 Å. Ga has 10 Fe (4 at 2.44 and 6 at 2.82 Å) and 4 Co at 2.44 Å. The shortest Co–Co distance is 3.99 Å and Ga–Ga 3.99 Å.", "Formation energy: −0.151 eV per atom, from hcp Fe (space group P6_3/mmc, antiferromagnetic in PBEsol, unlike the real metal; PBEsol puts this form 36 meV per atom lower than bcc Fe), ferromagnetic hcp Co (space group P6_3/mmc) and α-Ga (space group Cmce).", "Magnetism: ferromagnetic, with a net moment of 4.98 μB per formula unit (μ₀M = 1.295 T). The moments within atomic spheres, whose radii are about 0.4 of each atom's shortest bond and so grow with it, are Fe1 1.56, Fe2 2.53, Co 1.05, Ga −0.05 μB.", "This is the lowest state found from 17 collinear starts. On the structure relaxed from parallel spins, rougher runs with fewer k-points give the states these energies in meV per Fe or Co atom, by the share of pairs that are opposed: parallel, 0; 1/4 of Fe1–Fe2 at 2.44 Å and 1/3 of Co–Fe1 at 2.82 Å (0.8 μB on Co), +78; 1/4 of Fe1–Fe2 at 2.44 Å and half of Co–Fe1 at 2.82 Å (0.8 μB on Co), +83. With each relaxed and with the full k-points, the best other state lies 82 meV per Fe or Co atom higher. The list leaves out further states, from +118 up.", "Band gap (PBEsol): none, so it is a metal. The density of states at the Fermi level, averaged over about 0.1 eV, is 0.77 per eV per atom. Its spin polarisation is 44%, in favour of the minority spin."]}, "run_times": {"this_calculation": ["The learned potential PET-OMat, first guess at the structure, which DFT may not use (4 atoms): 11 s on 4 vCPUs (AMD EPYC).", "VASP, PBEsol single point, 21 runs: from 14 s (4 atoms, 8×8×8 k-mesh, light settings) to 17 min (8 atoms, 256 k-points, spin-polarised, light settings) on 16 vCPUs, summing to 51 min.", "VASP, PBEsol single point (16 atoms, 128 k-points, spin-polarised, light settings): 26 min on 32 vCPUs (AMD EPYC).", "The learned potential PET-OMat, finite-difference Hessian to precondition DFT's relaxation, 8 runs: from 7 s to 8 s (both of those: 8 atoms) on 4 vCPUs, summing to 59 s.", "VASP, PBEsol relaxation, 8 runs (spin-polarised, 3 steps): from 57 s (4 atoms, 432 k-points) to 6.2 min (8 atoms, 500 k-points) on 16 vCPUs, summing to 29 min.", "VASP, PBEsol single point with band energies (4 atoms, 13×13×13 k-mesh, bands at 96 k-points, spin-polarised): 48 s on 16 vCPUs (AMD EPYC).", "Together these used 36 vCPU-hours."]}}